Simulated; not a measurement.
{"formula": "ZrGe2O6", "space_group": "C2/c", "property": "refractive index and optical absorption", "method": {"name": "r²SCAN by independent particles, moved to HSE06's gap, without excitons, local fields, phonons or spin–orbit coupling", "program": "dft", "known_error": "In our tests on 54 crystals with direct gaps over 1.2 eV, it missed the refractive index measured below the gap by 3% on average, while Abbe numbers were about a quarter too high, and absorption near the edge was often only half the measured."}, "notes": ["The onsets share the error of HSE06's gap. In our tests on 19 crystals other than halides to which it gave over 6 eV, HSE06 missed the measured gap, mostly an edge of absorption, by 0.65 eV on average, and was usually too narrow.", "The remaining notes are on the crystal's structure and ground state.", "The gap in r²SCAN is typically 20 to 30% too narrow, by our tests."], "structure": {"cell": {"a": 10.24, "b": 9.357, "c": 5.66, "beta": 109.4}, "sites": [["Zr", "4e", 0, 0.1094, 0.25], ["Ge", "8f", 0.2014, 0.4183, 0.2508], ["O", "8f", 0.116, 0.0618, 0.6302], ["O", "8f", 0.1339, 0.492, 0.9538], ["O", "8f", 0.1455, 0.2427, 0.2302]], "relaxed_in": "r²SCAN", "starting_structure": "a calculated one from the Alexandria database"}, "values": {"refractive_index_at_long_wavelengths": 1.76, "electronic_permittivity": 3.08, "refractive_index_at_589_nm": 1.78, "refractive_index_at_589_nm_by_polarisation": {"along c": 1.75, "along b": 1.78, "perpendicular to the bc plane": 1.82}, "birefringence_at_long_wavelengths": 0.066, "birefringence_at_589_nm": 0.071, "abbe_number": 47, "onset_of_direct_absorption_at_1_per_μm_eV": 6.32, "onset_above_band_gap_eV": 0.26, "onset_of_direct_absorption_at_10_per_μm_eV": 6.58, "direct_absorption_at_589_nm_per_μm": 0, "efficiency_of_an_ideal_solar_cell_0.5_μm_thick_by_direct_absorption_percent": 0.0}, "ground_state": {"method": "r²SCAN", "program": "dft", "energy_above_hull_meV_per_atom": 69, "magnetic_order": "none"}, "notes_on_the_results": {"notes": ["Every transition is moved up by 1.21 eV, which makes the least direct gap 6.07 eV, as in HSE06. That is also its band gap, to within 0.02 eV.", "The transition across r²SCAN's least direct gap, at Γ, is weak: its Kane energy 2|p|²/m is 0.07 eV, as a mean over polarisations. The first transition at that point whose mean Kane energy is 1 eV or more lies 0.30 eV higher.", "Some polarisation reaches 1 per μm at 6.20 eV, and at 6.38 eV all of them do, a spread of 0.18 eV.", "Up to 13 eV, the mean ε₂, smoothed, has peaks of 3.9 at 8.1 eV, 3.1 at 9.2 eV and 3.4 at 11.2 eV."]}, "run_times": {"this_property": ["HSE06 single point with band energies (18 atoms, 24 k-points, bands at 1 k-point): 33 s on 16 vCPUs (AMD EPYC).", "r²SCAN single point with independent-particle optics, 2 runs (18 atoms, 75 k-points): 33 s (1 k-point for the optics, 45 empty bands) and 6.2 min (65 empty bands) on 4 vCPUs (AMD EPYC).", "Together these used 36 vCPU-minutes."]}}